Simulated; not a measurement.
{"subject": "Diffusion of Ni along the coincidence interface of Ru(0001) with β-Si3N4(0001)", "series": ["Solutes and the host's own atoms diffusing along the coincidence interface of Ru(0001) with β-Si3N4(0001), in which the moving element changes", "Diffusion of Ni along interfaces of Ru (hcp), in which the liner or cap changes"], "method": "Plane-wave PAW r²SCAN, at a cutoff of 510 eV, with no spin–orbit coupling, zero-point energy, tunnelling or entropy. The periodic cell has 318 sites and one defect, 13.5 Å from its images. Its size is fixed, as are the atoms at its second interface, 12.5 Å away. The perfect crystal's cell has 96 sites, and meshes that are about as dense. A learned potential proposed the defect's forms and the hops between them, some of several atoms at once, from 4.5 Å into the Ru, where heights are negative, to 1.0 Å beyond the interface. The guest wasn't tried on the sites of the Si3N4 or inside that, where it may lie lower. An optimiser of ours then relaxed on r²SCAN's forces the forms that might be lowest, and the forms and saddles of the lowest routes, aiming at 0.03 eV/Å, on 2 k-points and with a Gaussian smearing of 0.25 eV. It passed by those of the host's hops that the potential, corrected by the case's DFT results, put about 0.3 eV or more under their route's top. Hops in which atoms pass from site to site in a ring round the cell were left out. Each relaxed hop was traced from end to end, in steps that move no atom by more than about 1 Å, so a short one may have no points but its ends and its top. No frequencies were calculated. Each energy is a single point on 16 k-points, with a search for lower electronic states, extrapolated from a smearing of 0.15 eV. There the program solves a few k-points and interpolates to the rest, and the search's trials take a coarser mesh. The other methods are such single points on r²SCAN's deciding structures, on 16 k-points, scaled to their own volume of Ru: PBEsol (480 eV, lengths × 0.9954) and RPBE (480 eV, lengths × 1.0116). Lengths, charges and moments are r²SCAN's. A route is a chain of hops that carries Ni on without end, at least partly along the named direction, and its migration barrier is its highest point over that defect's lowest form. A guest and its vacancy or extra atom travel together, within about half the cell's width, so routes on which they part are left out. Each activation energy counts from the lowest state in its own cell, so where the interface binds the mover it can have a higher one than the crystal and still carry more. An activation energy adds the cost of forming that defect from the lowest state of Ni in the same cell, with the host's atoms taken from or given to the perfect crystal.", "known_errors": "In random cases without a gap, a second search, twice as hard and on another potential, changed the easiest direction's value by 0.03 eV on average (2% of the mean value), and by over 0.1 eV in 4 of 32, and the other direction's by 0.02 eV on average (1% of the mean value), and by over 0.1 eV in 3 of 32. In tests, mostly of metals' grain boundaries, a new search in a cell of about twice the area changed the easiest direction's value by 0.15 eV on average (8% of the mean value), and by over 0.1 eV in 7 of 12, and the other direction's by 0.13 eV on average (6% of the mean value), and by over 0.1 eV in 3 of 11. One ordered boundary or interface at 0 K isn't a real one, which is more disordered and has many routes.", "lab_check": "This sort missed its lab check, of activation energies along wires' interfaces. Differences between liners or caps were off by 0.39 eV, or 128% of their measured size. Real liners and caps are often amorphous, and ours are crystals.", "clean_interface": {"method": "r²SCAN", "surface_cells_of_wire_and_partner": [25, 3], "angle_between_their_shortest_lattice_vectors_deg": 30.0, "wire_strain_percent": 0, "partner_principal_strains_percent": [2.6, 2.6], "wire_thickness_A": 12.5, "partner_thickness_A": 12.0, "wire_atoms_in_a_full_layer": 25, "wire_atoms_added_at_the_interface": 0, "wires_outer_layers": [{"atoms": 25, "spacing_from_the_partners_first_layer_A": 2.01}], "pairs_across_the_interface": {"Ru-N": {"shortest_A": 2.09, "within_2.6_A": {"pairs_per_nm2": 11.4, "mean_A": 2.26}}, "Ru-Si": {"shortest_A": 2.3, "within_3.08_A": {"pairs_per_nm2": 17.1, "mean_A": 2.69}}}, "work_of_separation_J_m2": 2.63, "work_of_parting_one_layer_within_the_wire_J_m2": 5.14, "found_by": "learned potentials' searches over translations and the number of the wire's atoms, with the lowest forms relaxed in r²SCAN. The orientation and termination were chosen, and the interface was kept sharp."}, "in_the_perfect_crystal": [{"defect": "Ni on a site", "searched": {"PET-MAD": {"starts": 5, "forms": 1}, "r²SCAN": {"forms": 1}}, "forms": [{"form": "A", "Ni": {"neighbours_A": {"Ru": [2.63, 2.63, 2.63, 2.63, 2.63, 2.63, 2.69, 2.69, 2.69, 2.69, 2.7, 2.7]}, "next_atom_beyond_those_A": 3.78, "Voronoi_volume_A3": 13.3, "from_the_nearest_Ru_site_A": 0.0, "Bader_charge_e": 0.02, "moment_muB": -0.0}, "over_the_lowest_form_eV": {"r²SCAN": 0.0}}], "lowest_form_over_the_lowest_state_of_Ni_here_eV": {"r²SCAN": 0.0, "PBEsol": 0.0, "RPBE": 0.0}}, {"defect": "Ni in place of Ru, with one Ru vacancy", "searched": {"PET-MAD": {"starts": 40, "forms": 11, "paths": 31}, "r²SCAN": {"forms": 9, "paths": 3, "further_tops_looked_at": 2}}, "forms": [{"form": "A", "Ni": {"neighbours_A": {"Ru": [2.62, 2.62, 2.62, 2.63, 2.63, 2.66, 2.66, 2.68, 2.68, 2.69, 2.69]}, "next_atom_beyond_those_A": 3.76, "Voronoi_volume_A3": 14.2, "from_the_nearest_Ru_site_A": 0.01, "Bader_charge_e": 0.01, "moment_muB": 0.0}, "emptiest_Ru_site_before_it_was_emptied": {"neighbours_A": {"Ru": [2.64, 2.64, 2.64, 2.64, 2.64, 2.64, 2.7, 2.7, 2.7, 2.7, 2.7, 2.7]}, "next_atom_beyond_those_A": 3.78, "Voronoi_volume_A3": 13.5}, "nearest_atom_to_that_site_now_A": 2.59, "Ni_to_that_A": 2.65, "over_the_lowest_form_eV": {"r²SCAN": 0.0}}, {"form": "B", "Ni": {"neighbours_A": {"Ru": [2.62, 2.62, 2.62, 2.62, 2.63, 2.63, 2.68, 2.68, 2.69, 2.69, 2.72]}, "next_atom_beyond_those_A": 3.77, "Voronoi_volume_A3": 14.2, "from_the_nearest_Ru_site_A": 0.01, "Bader_charge_e": -0.0, "moment_muB": 0.0}, "emptiest_Ru_site_before_it_was_emptied": {"neighbours_A": {"Ru": [2.64, 2.64, 2.64, 2.64, 2.64, 2.64, 2.7, 2.7, 2.7, 2.7, 2.7, 2.7]}, "next_atom_beyond_those_A": 3.78, "Voronoi_volume_A3": 13.5}, "nearest_atom_to_that_site_now_A": 2.61, "Ni_to_that_A": 2.72, "over_the_lowest_form_eV": {"r²SCAN": 0.0}}, {"form": "C", "Ni": {"neighbours_A": {"Ru": [2.63, 2.63, 2.63, 2.63, 2.63, 2.63, 2.69, 2.69, 2.69, 2.69, 2.7, 2.7]}, "next_atom_beyond_those_A": 3.78, "Voronoi_volume_A3": 13.3, "from_the_nearest_Ru_site_A": 0.0, "Bader_charge_e": 0.02, "moment_muB": 0.0}, "emptiest_Ru_site_before_it_was_emptied": {"neighbours_A": {"Ru": [2.64, 2.64, 2.64, 2.64, 2.64, 2.64, 2.7, 2.7, 2.7, 2.7, 2.7, 2.7]}, "next_atom_beyond_those_A": 3.78, "Voronoi_volume_A3": 13.5}, "nearest_atom_to_that_site_now_A": 2.61, "Ni_to_that_A": 4.69, "over_the_lowest_form_eV": {"r²SCAN": 0.07}}], "lowest_form_over_the_lowest_state_of_Ni_here_eV": {"r²SCAN": 2.73, "PBEsol": 2.95, "RPBE": 2.56}, "main_hops": [{"hop": 1, "between_forms": ["B", "B"], "atoms_that_move_A": [["Ni", 2.73]], "Ni_at_the_top": {"neighbours_A": {"Ru": [2.33, 2.41, 2.41, 2.53, 2.8, 2.8, 2.8, 2.8]}, "next_atom_beyond_those_A": 3.47, "Voronoi_volume_A3": 16.4, "Bader_charge_e": 0.1, "moment_muB": -0.0}, "top_over_its_two_ends_eV": {"r²SCAN": [1.58, 1.58]}, "top_over_the_lowest_form_eV": {"r²SCAN": 1.58}}, {"hop": 2, "between_forms": ["B", "B"], "atoms_that_move_A": [["Ru", 2.66]], "Ru_at_the_top": {"neighbours_A": {"Ni": [2.38], "Ru": [2.45, 2.45, 2.56, 2.76, 2.76, 2.76, 2.77]}, "next_atom_beyond_those_A": 3.42, "Voronoi_volume_A3": 16.6, "Bader_charge_e": 0.07, "moment_muB": 0.35}, "top_over_its_two_ends_eV": {"r²SCAN": [2.06, 2.06]}, "top_over_the_lowest_form_eV": {"r²SCAN": 2.06}}, {"hop": 3, "between_forms": ["A", "B"], "atoms_that_move_A": [["Ru", 2.56]], "Ru_at_the_top": {"neighbours_A": {"Ru": [2.42, 2.46, 2.49], "Ni": [2.44]}, "next_atom_beyond_those_A": 2.86, "Voronoi_volume_A3": 17.2, "Bader_charge_e": 0.09, "moment_muB": 0.91}, "top_over_its_two_ends_eV": {"r²SCAN": [2.08, 2.08]}, "top_over_the_lowest_form_eV": {"r²SCAN": 2.08}}], "lowest_route_in_any_direction": {"hops_in_a_repeat": 5, "repeat_A": 2.7, "highest_hop": 3, "migration_barrier_eV": {"r²SCAN": 2.08, "PBEsol": 2.16, "RPBE": 1.96}}}, {"defect": "Ni as an interstitial, or on a site beside an interstitial Ru atom", "not_calculated": "The learned potential put this defect's forms, and any routes that it found, over 1 eV above another's."}], "at_the_interface": [{"defect": "Ni on a site", "searched": {"PET-MAD": {"starts": 34, "forms": 18}, "r²SCAN": {"forms": 4}}, "forms": [{"form": "A", "Ni": {"height_A": -1.12, "neighbours_A": {"Si": [2.18], "Ru": [2.51, 2.51, 2.57, 2.59, 2.6, 2.62, 2.67, 2.67, 2.86]}, "next_atom_beyond_those_A": 3.01, "Voronoi_volume_A3": 12.9, "from_the_nearest_Ru_site_A": 0.06, "Bader_charge_e": -0.36, "moment_muB": 0.0}, "over_the_lowest_form_eV": {"r²SCAN": 0.0}}], "lowest_form_over_the_lowest_state_of_Ni_here_eV": {"r²SCAN": 0.0, "PBEsol": 0.0, "RPBE": 0.0}}, {"defect": "Ni in place of Ru, with one Ru vacancy", "searched": {"PET-MAD": {"starts": 292, "forms": 271, "paths": 241}, "r²SCAN": {"forms": 18, "paths": 12, "further_tops_looked_at": 4}}, "forms": [{"form": "A", "Ni": {"height_A": -1.11, "neighbours_A": {"Si": [2.19], "Ru": [2.5, 2.5, 2.57, 2.57, 2.59, 2.61, 2.66, 2.68, 2.91]}, "next_atom_beyond_those_A": 3.04, "Voronoi_volume_A3": 12.9, "from_the_nearest_Ru_site_A": 0.07, "Bader_charge_e": -0.36, "moment_muB": 0.0}, "emptiest_Ru_site_before_it_was_emptied": {"height_A": -1.03, "neighbours_A": {"Ru": [2.54, 2.54, 2.54, 2.61, 2.61, 2.61, 2.72, 2.72, 2.72]}, "next_atom_beyond_those_A": 3.2, "Voronoi_volume_A3": 15.0}, "nearest_atom_to_that_site_now_A": 2.51, "Ni_to_that_A": 4.76, "over_the_lowest_form_eV": {"r²SCAN": 0.0}}, {"form": "B", "Ni": {"height_A": -1.13, "neighbours_A": {"Si": [2.19], "Ru": [2.49, 2.49, 2.54, 2.59, 2.64, 2.66, 2.66, 2.79]}, "next_atom_beyond_those_A": 3.06, "Voronoi_volume_A3": 13.7, "from_the_nearest_Ru_site_A": 0.06, "Bader_charge_e": -0.33, "moment_muB": 0.0}, "emptiest_Ru_site_before_it_was_emptied": {"height_A": -1.07, "neighbours_A": {"N": [2.23], "Si": [2.38], "Ru": [2.52, 2.59, 2.62, 2.65, 2.68, 2.7, 2.78, 2.82, 2.82]}, "next_atom_beyond_those_A": 3.02, "Voronoi_volume_A3": 13.0}, "nearest_atom_to_that_site_now_A": 2.12, "Ni_to_that_A": 2.66, "over_the_lowest_form_eV": {"r²SCAN": 0.06}}, {"form": "C", "Ni": {"height_A": -1.15, "neighbours_A": {"Si": [2.19], "Ru": [2.47, 2.5, 2.54, 2.58, 2.61, 2.66, 2.71, 2.85]}, "next_atom_beyond_those_A": 3.01, "Voronoi_volume_A3": 14.1, "from_the_nearest_Ru_site_A": 0.04, "Bader_charge_e": -0.33, "moment_muB": 0.0}, "emptiest_Ru_site_before_it_was_emptied": {"height_A": -0.96, "neighbours_A": {"N": [2.49], "Ru": [2.56, 2.62, 2.62, 2.63, 2.66, 2.68, 2.71, 2.82, 2.85], "Si": [2.62]}, "next_atom_beyond_those_A": 3.4, "Voronoi_volume_A3": 14.9}, "nearest_atom_to_that_site_now_A": 2.47, "Ni_to_that_A": 2.66, "over_the_lowest_form_eV": {"r²SCAN": 0.35}}, {"form": "D", "Ni": {"height_A": -0.99, "neighbours_A": {"N": [2.52], "Ru": [2.57, 2.6, 2.6, 2.61, 2.62, 2.65, 2.7, 2.78], "Si": [2.59]}, "next_atom_beyond_those_A": 3.43, "Voronoi_volume_A3": 15.4, "from_the_nearest_Ru_site_A": 0.04, "Bader_charge_e": 0.08, "moment_muB": 0.0}, "emptiest_Ru_site_before_it_was_emptied": {"height_A": -1.07, "neighbours_A": {"N": [2.23], "Si": [2.38], "Ru": [2.52, 2.59, 2.62, 2.65, 2.68, 2.7, 2.78, 2.82, 2.82]}, "next_atom_beyond_those_A": 3.02, "Voronoi_volume_A3": 13.0}, "nearest_atom_to_that_site_now_A": 2.12, "Ni_to_that_A": 2.81, "over_the_lowest_form_eV": {"r²SCAN": 0.63}}, {"form": "E", "Ni": {"height_A": -1.01, "neighbours_A": {"N": [2.13], "Si": [2.23]}, "next_atom_beyond_those_A": 2.51, "Voronoi_volume_A3": 12.9, "from_the_nearest_Ru_site_A": 0.09, "Bader_charge_e": -0.01, "moment_muB": 0.0}, "emptiest_Ru_site_before_it_was_emptied": {"height_A": -0.96, "neighbours_A": {"N": [2.49], "Ru": [2.56, 2.62, 2.62, 2.63, 2.66, 2.68, 2.71, 2.82, 2.85], "Si": [2.62]}, "next_atom_beyond_those_A": 3.4, "Voronoi_volume_A3": 14.9}, "nearest_atom_to_that_site_now_A": 2.47, "Ni_to_that_A": 2.82, "over_the_lowest_form_eV": {"r²SCAN": 0.82}}, {"form": "F", "Ni": {"height_A": -1.11, "neighbours_A": {"Si": [2.21], "Ru": [2.5, 2.51, 2.57, 2.58, 2.62, 2.65, 2.65, 2.89]}, "next_atom_beyond_those_A": 3.07, "Voronoi_volume_A3": 14.1, "from_the_nearest_Ru_site_A": 0.07, "Bader_charge_e": -0.31, "moment_muB": 0.0}, "emptiest_Ru_site_before_it_was_emptied": {"height_A": -0.93, "neighbours_A": {"N": [2.19], "Ru": [2.6, 2.62, 2.63, 2.64, 2.67, 2.71, 2.72, 2.73, 2.77]}, "next_atom_beyond_those_A": 3.14, "Voronoi_volume_A3": 14.1}, "nearest_atom_to_that_site_now_A": 2.33, "Ni_to_that_A": 2.68, "over_the_lowest_form_eV": {"r²SCAN": 1.29}}], "lowest_form_over_the_lowest_state_of_Ni_here_eV": {"r²SCAN": 1.03, "PBEsol": 1.14, "RPBE": 0.87}, "main_hops": [{"hop": 1, "between_forms": ["D", "E"], "atoms_that_move_A": [["Ni", 2.81]], "Ni_at_the_top": {"height_A": -1.19, "neighbours_A": {"Si": [2.2], "Ru": [2.29, 2.41, 2.52, 2.62, 2.78], "N": [2.63]}, "next_atom_beyond_those_A": 3.16, "Voronoi_volume_A3": 16.2, "Bader_charge_e": -0.13, "moment_muB": 0.18}, "top_over_its_two_ends_eV": {"r²SCAN": [1.51, 1.32]}, "top_over_the_lowest_form_eV": {"r²SCAN": 2.14}}, {"hop": 2, "between_forms": ["C", "F"], "atoms_that_move_A": [["Ru", 2.78]], "Ru_at_the_top": {"height_A": -0.7, "neighbours_A": {"Ni": [2.32], "Ru": [2.58, 2.61, 2.87, 3.06], "N": [2.61, 2.98], "Si": [2.91]}, "next_atom_beyond_those_A": 3.11, "Voronoi_volume_A3": 18.7, "Bader_charge_e": 0.37, "moment_muB": 2.06}, "top_over_its_two_ends_eV": {"r²SCAN": [2.29, 1.35]}, "top_over_the_lowest_form_eV": {"r²SCAN": 2.64}}], "lowest_route_along_[2-1-10]": {"hops_in_a_repeat": 21, "repeat_A": {"[2-1-10]": 6.76, "[01-10]": 11.71}, "highest_hop": 2, "migration_barrier_eV": {"r²SCAN": 2.64, "PBEsol": 3.09, "RPBE": 2.75}}, "lowest_route_along_[01-10]": {"hops_in_a_repeat": 21, "repeat_A": {"[2-1-10]": 6.76, "[01-10]": 11.71}, "highest_hop": 2, "migration_barrier_eV": {"r²SCAN": 2.64, "PBEsol": 3.09, "RPBE": 2.75}}}, {"defect": "Ni as an interstitial, or on a site beside an interstitial Ru atom", "searched": {"PET-MAD": {"starts": 270, "forms": 92, "paths": 454}, "r²SCAN": {"forms": 8, "paths": 7, "further_tops_looked_at": 6}}, "forms": [{"form": "A", "Ni": {"height_A": 1.15, "neighbours_A": {"N": [1.94, 1.98, 2.19], "Si": [2.29]}, "next_atom_beyond_those_A": 2.55, "Voronoi_volume_A3": 13.2, "from_the_nearest_Ru_site_A": 2.49, "Bader_charge_e": 0.49, "moment_muB": 0.0}, "over_the_lowest_form_eV": {"r²SCAN": 0.0}}, {"form": "B", "Ni": {"height_A": 1.03, "neighbours_A": {"N": [1.93, 2.08, 2.29], "Si": [2.23], "Ru": [2.43]}, "next_atom_beyond_those_A": 2.62, "Voronoi_volume_A3": 13.6, "from_the_nearest_Ru_site_A": 2.27, "Bader_charge_e": 0.44, "moment_muB": 0.0}, "over_the_lowest_form_eV": {"r²SCAN": 0.07}}, {"form": "C", "Ni": {"height_A": 1.02, "neighbours_A": {"N": [1.84, 1.88]}, "next_atom_beyond_those_A": 2.2, "Voronoi_volume_A3": 11.0, "from_the_nearest_Ru_site_A": 2.34, "Bader_charge_e": 0.39, "moment_muB": 0.0}, "host_atoms_well_off_their_sites": 2, "over_the_lowest_form_eV": {"r²SCAN": 0.68}}, {"form": "D", "Ni": {"height_A": 1.2, "neighbours_A": {"N": [1.88, 1.95]}, "next_atom_beyond_those_A": 2.25, "Voronoi_volume_A3": 11.4, "from_the_nearest_Ru_site_A": 2.45, "Bader_charge_e": 0.54, "moment_muB": 0.66}, "host_atoms_well_off_their_sites": 2, "over_the_lowest_form_eV": {"r²SCAN": 1.14}}], "lowest_form_over_the_lowest_state_of_Ni_here_eV": {"r²SCAN": 1.18, "PBEsol": 1.26, "RPBE": 1.22}, "main_hops": [{"hop": 1, "between_forms": ["D", "C"], "atoms_that_move_A": [["Ni", 1.94], ["N", 1.03]], "Ni_at_the_top": {"height_A": 1.42, "neighbours_A": {"N": [1.83, 2.0]}, "next_atom_beyond_those_A": 2.24, "Voronoi_volume_A3": 11.0, "Bader_charge_e": 0.55, "moment_muB": 0.59}, "top_over_its_two_ends_eV": {"r²SCAN": [0.43, 0.9]}, "top_over_the_lowest_form_eV": {"r²SCAN": 1.58}}], "lowest_route_along_[2-1-10]": {"hops_in_a_repeat": 11, "repeat_A": {"[2-1-10]": 6.76, "[01-10]": 11.71}, "highest_hop": 1, "migration_barrier_eV": {"r²SCAN": 1.58, "PBEsol": 1.57, "RPBE": 1.37}}, "lowest_route_along_[01-10]": {"hops_in_a_repeat": 11, "repeat_A": {"[2-1-10]": 6.76, "[01-10]": 11.71}, "highest_hop": 1, "migration_barrier_eV": {"r²SCAN": 1.58, "PBEsol": 1.57, "RPBE": 1.37}}}], "result": {"in the perfect crystal": {"carried_in_r²SCAN_by": "Ni in place of Ru, with one Ru vacancy", "activation_energy_eV": {"r²SCAN": 4.82, "PBEsol": 5.11, "RPBE": 4.52}}, "along [2-1-10]": {"carried_in_r²SCAN_by": "Ni as an interstitial, or on a site beside an interstitial Ru atom", "activation_energy_eV": {"r²SCAN": 2.75, "PBEsol": 2.82, "RPBE": 2.6}}, "along [01-10]": {"carried_in_r²SCAN_by": "Ni as an interstitial, or on a site beside an interstitial Ru atom", "activation_energy_eV": {"r²SCAN": 2.75, "PBEsol": 2.82, "RPBE": 2.6}}, "segregation_energy_eV_negative_if_bound": {"r²SCAN": -0.93, "PBEsol": -0.97, "RPBE": -0.81}, "easiest_top_over_the_lowest_state_in_the_perfect_crystal_eV": {"r²SCAN": 1.82, "PBEsol": 1.85, "RPBE": 1.79}, "easiest_direction_less_the_perfect_crystal_eV": {"r²SCAN": -2.06, "PBEsol": -2.29, "RPBE": -1.92}, "agreement": "The methods agree on the sign. In r²SCAN, PBEsol and RPBE the activation energy is lower along the interface. They span 0.37 eV, or 16% of the largest.", "with_the_segregation_energy_counted": {"about": "That difference plus the segregation energy is the change in the activation energy of the flux of Ni, while it's dilute and in equilibrium with the perfect crystal. A strongly bound one soon fills its sites, and then gains less.", "easiest_direction_less_the_perfect_crystal_eV": {"r²SCAN": -2.99, "PBEsol": -3.26, "RPBE": -2.73}, "agreement": "The methods agree on the sign. In r²SCAN, PBEsol and RPBE that flux has a lower activation energy along the interface. They span 0.53 eV, or 16% of the largest."}, "log10_rates": {"about": "The common logarithm of (kT/h) exp(−E/kT), per second, with that activation energy as E. The prefactor is assumed, and entropies and correlation are left out, so it may be off by a few powers of ten.", "at_100_C": {"easiest direction": {"r²SCAN": -24.3, "PBEsol": -25.2, "RPBE": -22.2, "spread": 3.0}, "perfect crystal": {"r²SCAN": -52.2, "PBEsol": -56.1, "RPBE": -48.2, "spread": 7.9}}, "at_400_C": {"easiest direction": {"r²SCAN": -7.4, "PBEsol": -8.0, "RPBE": -6.3, "spread": 1.7}, "perfect crystal": {"r²SCAN": -22.9, "PBEsol": -25.1, "RPBE": -20.7, "spread": 4.4}}}}, "structures": {"of": "Ni as an interstitial, or on a site beside an interstitial Ru atom, at the interface, relaxed in r²SCAN", "cell_A": [[13.5215, 0.0, 0.0], [-6.7608, 11.71, 0.0], [0.0, 0.0, 24.551]], "interface_at_z_A": 12.28, "symbols": "Si Si Si N N N N Si Si Si N N N N Si Si Si N N N N Si Si Si N N N N Si Si Si N N N N Si Si Si N N N N Ru Ru Ru Ru Ru Ru Ru Ru Ru Ru Ru Ru Ru Ru Ru Ru Ru Ru Ru Ru Ru Ru Ru Ru Ru Si Si Si N N N N Si Si Si N N N N Si Si Si N N N N Si Si Si N N N N Si Si Si N N N N Si Si Si N N N N Si Si Si N N N N Si Si Si N N N N Si Si Si N N N N Si Si Si N N N N Si Si Si N N N N Si Si Si N N N N Si Si Si N N N N Si Si Si N N N N Si Si Si N N N N Si Si Si N N N N Si Si Si N N N N Si Si Si N N N N Ru Ru Ru Ru Ru Ru Ru Ru Ru Ru Ru Ru Ru Ru Ru Ru Ru Ru Ru Ru Ru Ru Ru Ru Ru Ru Ru Ru Ru Ru Ru Ru Ru Ru Ru Ru Ru Ru Ru Ru Ru Ru Ru Ru Ru Ru Ru Ru Ru Ru Ru Ru Ru Ru Ru Ru Ru Ru Ru Ru Ru Ru Ru Ru Ru Ru Ru Ru Ru Ru Ru Ru Ru Ru Ru Ru Ru Ru Ru Ru Ru Ru Ru Ru Ru Ru Ru Ru Ru Ru Ru Ru Ru Ru Ru Ru Ru Ru Ru Ru Ru Ru Ru Ru Ru Ru Ru Ru Ru Ru Ru Ru Ru Ru Ru Ru Ru Ru Ru Ru Ru Ru Ru Ru Ru Ni", "lowest_form_A": [[5.56, 6.4, 21.94], [5.19, 9.4, 21.88], [2.72, 7.6, 21.95], [4.49, 7.79, 22.01], [11.28, 1.07, 21.82], [6.95, 1.43, 21.82], [2.04, 9.21, 21.82], [-1.22, 10.32, 21.88], [5.22, 1.65, 21.95], [-4.0, 11.5, 21.94], [4.5, 0.03, 22.01], [4.53, 5.0, 21.82], [0.17, 5.33, 21.82], [2.06, 1.39, 21.82], [-1.19, 2.46, 21.95], [-1.56, 5.52, 21.94], [9.54, 3.7, 21.88], [-2.23, 3.9, 22.01], [-2.26, 8.89, 21.8], [6.95, 9.22, 21.8], [8.83, 5.32, 21.8], [7.97, 1.47, 23.22], [1.5, 10.07, 23.22], [10.8, 0.17, 23.22], [9.01, 0.0, 23.22], [2.04, 6.82, 23.37], [6.61, 6.43, 23.38], [4.72, 10.33, 23.2], [1.08, 5.34, 23.28], [1.6, 2.17, 23.28], [4.08, 4.2, 23.28], [2.25, 3.9, 23.21], [-4.5, 10.58, 23.38], [-0.18, 10.26, 23.2], [4.88, 2.63, 23.37], [7.9, 9.18, 23.23], [8.38, 6.16, 23.23], [-2.76, 8.08, 23.23], [-4.51, 7.81, 23.18], [8.97, 2.83, 23.2], [-0.17, 2.26, 23.37], [-2.11, 6.41, 23.38], [4.95, 10.17, 0.68], [10.39, 0.82, 0.84], [9.0, 3.11, 0.68], [7.59, 5.4, 0.71], [6.31, 7.77, 0.62], [-5.88, 10.24, 0.71], [-0.46, 0.89, 0.66], [-1.81, 3.14, 0.74], [-3.13, 5.49, 0.62], [-4.51, 7.81, 0.79], [-3.19, 10.16, 0.62], [2.24, 0.79, 0.64], [0.85, 3.18, 0.82], [-0.44, 5.47, 0.64], [-1.72, 7.78, 0.71], [-0.43, 10.15, 0.68], [4.94, 0.76, 0.74], [3.58, 3.05, 0.82], [2.33, 5.48, 0.82], [1.0, 7.76, 0.66], [2.27, 10.11, 0.84], [7.61, 0.78, 0.84], [6.22, 3.07, 0.66], [4.96, 5.45, 0.64], [3.63, 7.81, 0.74], [5.61, 6.4, 13.28], [5.28, 9.55, 13.31], [2.85, 7.56, 13.32], [4.62, 7.9, 13.36], [11.46, 1.17, 13.38], [6.79, 1.4, 13.32], [2.14, 9.13, 13.32], [-1.21, 10.19, 13.31], [5.09, 1.6, 13.3], [-4.1, 11.43, 13.29], [-2.31, 11.62, 13.33], [4.49, 5.04, 13.22], [0.12, 5.28, 13.23], [1.76, 1.24, 13.36], [-1.27, 2.76, 13.3], [-1.61, 5.63, 13.28], [9.31, 3.73, 13.29], [11.06, 4.04, 13.39], [-2.21, 8.81, 13.26], [7.0, 9.35, 13.24], [8.61, 5.3, 13.21], [7.89, 1.4, 14.62], [1.57, 10.07, 14.61], [10.74, 0.25, 14.66], [9.0, 0.01, 14.54], [2.25, 6.7, 14.72], [6.53, 6.39, 14.75], [4.73, 10.37, 14.73], [1.18, 5.31, 14.61], [1.54, 2.32, 14.7], [3.97, 4.13, 14.62], [2.23, 3.9, 14.52], [-4.51, 10.62, 14.77], [-0.19, 10.25, 14.7], [4.63, 2.5, 14.72], [7.98, 9.23, 14.66], [8.25, 6.2, 14.64], [-2.78, 7.99, 14.66], [-4.53, 7.8, 14.6], [8.92, 2.83, 14.7], [-0.23, 2.51, 14.74], [-2.05, 6.42, 14.76], [5.52, 6.39, 16.15], [5.21, 9.43, 16.13], [2.72, 7.62, 16.14], [4.48, 7.82, 16.11], [11.24, 1.06, 16.14], [6.95, 1.43, 16.11], [2.01, 9.24, 16.1], [-1.22, 10.28, 16.12], [5.2, 1.63, 16.14], [-4.02, 11.52, 16.16], [4.5, 0.01, 16.11], [4.49, 4.94, 16.1], [0.21, 5.33, 16.1], [2.0, 1.43, 16.14], [-1.25, 2.48, 16.18], [-1.55, 5.52, 16.15], [9.48, 3.72, 16.11], [11.24, 3.9, 16.12], [-2.26, 8.85, 16.11], [6.96, 9.24, 16.1], [8.76, 5.33, 16.09], [7.95, 1.43, 17.54], [1.52, 10.09, 17.54], [10.75, 0.19, 17.56], [8.99, 0.0, 17.53], [2.22, 6.77, 17.58], [6.52, 6.36, 17.58], [4.73, 10.29, 17.57], [1.2, 5.33, 17.54], [1.52, 2.29, 17.57], [4.0, 4.09, 17.54], [2.24, 3.9, 17.53], [-4.53, 10.68, 17.59], [-0.24, 10.27, 17.55], [4.73, 2.49, 17.58], [7.96, 9.23, 17.54], [8.28, 6.19, 17.53], [-2.76, 8.0, 17.54], [-4.52, 7.81, 17.52], [8.98, 2.87, 17.55], [-0.24, 2.46, 17.6], [-2.03, 6.38, 17.58], [5.54, 6.38, 19.02], [5.21, 9.42, 19.0], [2.74, 7.62, 19.02], [4.5, 7.8, 19.03], [11.27, 1.04, 18.99], [6.97, 1.45, 18.98], [2.0, 9.23, 18.98], [-1.22, 10.29, 18.99], [5.21, 1.62, 19.03], [-4.02, 11.52, 19.03], [4.5, 0.0, 19.03], [4.51, 4.94, 18.98], [0.21, 5.35, 18.98], [2.01, 1.42, 19.0], [-1.22, 2.48, 19.04], [-1.55, 5.52, 19.03], [9.5, 3.72, 18.99], [-2.26, 3.91, 19.03], [-2.25, 8.84, 18.97], [6.97, 9.25, 18.97], [8.76, 5.33, 18.96], [7.97, 1.44, 20.41], [1.52, 10.09, 20.41], [10.77, 0.18, 20.42], [9.01, 0.0, 20.44], [2.23, 6.76, 20.47], [6.54, 6.37, 20.46], [4.73, 10.27, 20.42], [1.2, 5.33, 20.42], [1.54, 2.29, 20.43], [4.01, 4.1, 20.42], [2.25, 3.91, 20.44], [-4.52, 10.66, 20.47], [-0.24, 10.28, 20.42], [4.73, 2.49, 20.47], [7.97, 9.23, 20.4], [8.29, 6.19, 20.4], [-2.76, 7.99, 20.4], [-4.51, 7.81, 20.42], [9.01, 2.87, 20.42], [-0.22, 2.46, 20.47], [-2.03, 6.38, 20.47], [3.64, 10.94, 2.86], [9.0, 1.58, 2.86], [7.66, 3.89, 2.76], [6.32, 6.27, 2.84], [4.99, 8.6, 2.73], [6.3, 10.95, 2.76], [11.74, 1.58, 2.79], [10.34, 3.92, 2.74], [9.02, 6.2, 2.76], [7.63, 8.61, 2.76], [-4.48, 10.92, 2.84], [0.92, 1.54, 2.78], [-0.49, 3.94, 2.81], [-1.82, 6.24, 2.84], [-3.11, 8.61, 2.76], [-1.8, 10.9, 2.74], [3.6, 1.51, 2.8], [2.26, 3.91, 2.82], [0.88, 6.25, 2.78], [-0.43, 8.59, 2.76], [0.9, 10.9, 2.86], [6.29, 1.57, 2.78], [4.97, 3.93, 2.78], [3.66, 6.27, 2.81], [2.26, 8.57, 2.78], [4.98, 10.14, 4.92], [10.38, 0.8, 4.94], [9.02, 3.15, 4.92], [7.68, 5.46, 4.9], [6.31, 7.82, 4.93], [7.66, 10.15, 4.9], [-0.44, 0.78, 4.92], [11.72, 3.12, 4.93], [10.36, 5.46, 4.92], [-4.5, 7.81, 4.9], [-3.13, 10.15, 4.91], [2.26, 0.78, 4.91], [0.9, 3.12, 4.92], [-0.44, 5.47, 4.91], [-1.79, 7.82, 4.9], [-0.46, 10.14, 4.92], [4.97, 0.77, 4.93], [3.63, 3.12, 4.92], [2.26, 5.48, 4.92], [0.91, 7.81, 4.92], [2.27, 10.14, 4.93], [7.66, 0.78, 4.93], [6.32, 3.12, 4.92], [4.97, 5.47, 4.91], [3.62, 7.82, 4.93], [3.62, 10.93, 7.08], [9.04, 1.57, 7.08], [7.69, 3.91, 7.06], [6.33, 6.24, 7.08], [4.96, 8.6, 7.07], [6.32, 10.93, 7.08], [11.76, 1.56, 7.09], [10.39, 3.89, 7.07], [9.03, 6.27, 7.04], [7.69, 8.58, 7.05], [-4.5, 10.93, 7.07], [0.91, 1.57, 7.08], [-0.42, 3.9, 7.09], [-1.79, 6.26, 7.08], [-3.16, 8.59, 7.04], [-1.78, 10.94, 7.06], [3.62, 1.58, 7.07], [2.26, 3.91, 7.04], [0.92, 6.25, 7.08], [-0.44, 8.6, 7.06], [0.92, 10.94, 7.07], [6.34, 1.59, 7.08], [4.97, 3.91, 7.08], [3.6, 6.24, 7.09], [2.25, 8.58, 7.08], [4.97, 10.16, 9.21], [10.4, 0.78, 9.21], [9.03, 3.12, 9.21], [7.74, 5.46, 9.15], [6.34, 7.82, 9.15], [7.64, 10.1, 9.16], [-0.4, 0.75, 9.26], [-1.72, 3.09, 9.21], [10.37, 5.47, 9.15], [-4.49, 7.81, 9.23], [-3.13, 10.13, 9.13], [2.27, 0.8, 9.15], [0.92, 3.1, 9.24], [-0.41, 5.46, 9.15], [-1.81, 7.87, 9.15], [-0.42, 10.16, 9.19], [5.0, 0.84, 9.18], [3.65, 3.15, 9.22], [2.24, 5.48, 9.26], [0.88, 7.8, 9.24], [2.26, 10.15, 9.2], [7.69, 0.8, 9.2], [6.35, 3.16, 9.24], [4.96, 5.46, 9.16], [3.56, 7.78, 9.21], [3.56, 10.94, 11.26], [9.06, 1.52, 11.25], [7.7, 4.0, 11.33], [6.37, 6.27, 11.11], [4.92, 8.48, 11.21], [6.42, 10.85, 11.46], [11.74, 1.44, 11.29], [10.52, 3.91, 11.23], [9.05, 6.2, 11.3], [7.62, 8.59, 11.3], [-4.48, 10.88, 11.1], [1.05, 1.54, 11.33], [-0.3, 3.92, 11.41], [-1.83, 6.29, 11.1], [-3.09, 8.64, 11.31], [-1.84, 11.03, 11.21], [3.68, 1.63, 11.22], [2.29, 3.89, 11.24], [0.84, 6.23, 11.35], [-0.52, 8.57, 11.29], [0.96, 10.98, 11.24], [6.45, 1.63, 11.27], [4.97, 3.98, 11.35], [3.57, 6.16, 11.37], [2.14, 8.66, 11.27], [6.6, 12.47, 13.43]], "top_of_the_easiest_route_A": [[5.56, 6.4, 21.94], [5.19, 9.4, 21.88], [2.72, 7.6, 21.95], [4.49, 7.79, 22.01], [11.28, 1.07, 21.82], [6.95, 1.43, 21.82], [2.04, 9.21, 21.82], [-1.22, 10.32, 21.88], [5.22, 1.65, 21.95], [-4.0, 11.5, 21.94], [4.5, 0.03, 22.01], [4.53, 5.0, 21.82], [0.17, 5.33, 21.82], [2.06, 1.39, 21.82], [-1.19, 2.46, 21.95], [-1.56, 5.52, 21.94], [9.54, 3.7, 21.88], [-2.23, 3.9, 22.01], [-2.26, 8.89, 21.8], [6.95, 9.22, 21.8], [8.83, 5.32, 21.8], [7.97, 1.47, 23.22], [1.5, 10.07, 23.22], [10.8, 0.17, 23.22], [9.01, 0.0, 23.22], [2.04, 6.82, 23.37], [6.61, 6.43, 23.38], [4.72, 10.33, 23.2], [1.08, 5.34, 23.28], [1.6, 2.17, 23.28], [4.08, 4.2, 23.28], [2.25, 3.9, 23.21], [-4.5, 10.58, 23.38], [-0.18, 10.26, 23.2], [4.88, 2.63, 23.37], [7.9, 9.18, 23.23], [8.38, 6.16, 23.23], [-2.76, 8.08, 23.23], [-4.51, 7.81, 23.18], [8.97, 2.83, 23.2], [-0.17, 2.26, 23.37], [-2.11, 6.41, 23.38], [4.95, 10.17, 0.68], [10.39, 0.82, 0.84], [9.0, 3.11, 0.68], [7.59, 5.4, 0.71], [6.31, 7.77, 0.62], [-5.88, 10.24, 0.71], [-0.46, 0.89, 0.66], [-1.81, 3.14, 0.74], [-3.13, 5.49, 0.62], [-4.51, 7.81, 0.79], [-3.19, 10.16, 0.62], [2.24, 0.79, 0.64], [0.85, 3.18, 0.82], [-0.44, 5.47, 0.64], [-1.72, 7.78, 0.71], [-0.43, 10.15, 0.68], [4.94, 0.76, 0.74], [3.58, 3.05, 0.82], [2.33, 5.48, 0.82], [1.0, 7.76, 0.66], [2.27, 10.11, 0.84], [7.61, 0.78, 0.84], [6.22, 3.07, 0.66], [4.96, 5.45, 0.64], [3.63, 7.81, 0.74], [5.56, 5.87, 13.25], [5.83, 10.33, 13.17], [2.38, 7.28, 13.3], [4.09, 6.86, 13.15], [11.2, 1.23, 13.3], [6.77, 1.34, 13.34], [2.19, 8.99, 13.37], [-1.18, 10.06, 13.32], [5.06, 1.43, 13.38], [-4.07, 11.35, 13.29], [-2.27, 11.45, 13.37], [4.86, 4.34, 13.32], [0.13, 5.18, 13.25], [2.11, 1.31, 13.22], [-1.24, 2.58, 13.31], [-1.6, 5.53, 13.29], [9.36, 3.61, 13.29], [11.11, 3.94, 13.36], [-2.21, 8.7, 13.25], [6.93, 9.03, 13.42], [8.64, 5.19, 13.2], [7.87, 1.32, 14.64], [1.59, 9.98, 14.62], [10.7, 0.27, 14.62], [8.98, -0.07, 14.54], [2.02, 6.61, 14.83], [6.5, 6.22, 14.7], [4.91, 10.47, 14.66], [1.13, 5.14, 14.7], [1.55, 2.19, 14.62], [4.0, 3.86, 14.69], [2.25, 3.8, 14.55], [-4.56, 10.54, 14.75], [-0.17, 10.13, 14.71], [4.55, 2.23, 14.83], [8.01, 9.07, 14.73], [8.24, 6.09, 14.62], [-2.76, 7.87, 14.66], [-4.5, 7.66, 14.63], [8.89, 2.76, 14.71], [-0.2, 2.44, 14.71], [-2.03, 6.32, 14.76], [5.51, 6.28, 16.1], [5.26, 9.43, 16.08], [2.69, 7.56, 16.12], [4.49, 7.78, 15.94], [11.21, 1.04, 16.12], [6.95, 1.34, 16.14], [2.05, 9.19, 16.12], [-1.21, 10.16, 16.13], [5.19, 1.47, 16.21], [-4.03, 11.43, 16.16], [4.49, -0.14, 16.17], [4.48, 4.84, 16.1], [0.17, 5.17, 16.17], [1.98, 1.33, 16.11], [-1.23, 2.43, 16.14], [-1.57, 5.43, 16.17], [9.46, 3.64, 16.12], [11.22, 3.83, 16.11], [-2.26, 8.75, 16.1], [6.99, 9.15, 16.16], [8.75, 5.25, 16.09], [7.95, 1.37, 17.56], [1.54, 10.04, 17.54], [10.75, 0.16, 17.54], [9.0, -0.05, 17.54], [2.23, 6.72, 17.59], [6.5, 6.31, 17.55], [4.74, 10.25, 17.52], [1.2, 5.26, 17.56], [1.52, 2.22, 17.54], [4.0, 4.02, 17.56], [2.24, 3.84, 17.54], [-4.54, 10.62, 17.61], [-0.22, 10.19, 17.56], [4.72, 2.41, 17.61], [7.97, 9.18, 17.58], [8.27, 6.14, 17.52], [-2.76, 7.93, 17.55], [-4.52, 7.75, 17.54], [8.97, 2.81, 17.57], [-0.24, 2.4, 17.58], [-2.04, 6.32, 17.59], [5.54, 6.34, 19.0], [5.21, 9.39, 18.98], [2.74, 7.58, 19.02], [4.5, 7.77, 18.98], [11.28, 1.0, 18.98], [6.97, 1.41, 19.0], [2.01, 9.19, 18.99], [-1.22, 10.24, 18.99], [5.21, 1.58, 19.06], [-4.02, 11.49, 19.04], [4.5, -0.04, 19.05], [4.51, 4.9, 18.98], [0.22, 5.32, 19.0], [2.0, 1.38, 18.99], [-1.22, 2.44, 19.02], [-1.54, 5.48, 19.04], [9.5, 3.68, 18.99], [-2.26, 3.87, 19.03], [-2.25, 8.8, 18.97], [6.97, 9.22, 19.0], [8.75, 5.29, 18.96], [7.98, 1.42, 20.42], [1.53, 10.08, 20.41], [10.77, 0.16, 20.41], [9.01, -0.02, 20.44], [2.24, 6.75, 20.48], [6.53, 6.36, 20.45], [4.72, 10.25, 20.41], [1.21, 5.32, 20.43], [1.53, 2.27, 20.42], [4.01, 4.08, 20.43], [2.25, 3.89, 20.44], [-4.51, 10.65, 20.48], [-0.23, 10.26, 20.42], [4.73, 2.47, 20.48], [7.97, 9.22, 20.41], [8.29, 6.18, 20.39], [-2.76, 7.98, 20.41], [-4.51, 7.79, 20.42], [9.02, 2.85, 20.43], [-0.22, 2.45, 20.46], [-2.04, 6.36, 20.47], [3.64, 10.96, 2.86], [8.99, 1.6, 2.86], [7.65, 3.9, 2.76], [6.32, 6.28, 2.84], [4.99, 8.62, 2.73], [6.3, 10.96, 2.76], [11.74, 1.6, 2.78], [10.34, 3.94, 2.73], [9.02, 6.22, 2.76], [7.63, 8.63, 2.75], [-4.48, 10.93, 2.84], [0.92, 1.56, 2.77], [-0.49, 3.96, 2.8], [-1.82, 6.25, 2.84], [-3.11, 8.62, 2.76], [-1.8, 10.91, 2.73], [3.6, 1.52, 2.81], [2.26, 3.92, 2.82], [0.88, 6.26, 2.78], [-0.43, 8.6, 2.76], [0.9, 10.92, 2.86], [6.29, 1.58, 2.78], [4.97, 3.94, 2.78], [3.66, 6.28, 2.8], [2.26, 8.58, 2.78], [4.98, 10.16, 4.91], [10.37, 0.83, 4.92], [9.02, 3.18, 4.92], [7.67, 5.49, 4.9], [6.31, 7.85, 4.9], [7.66, 10.18, 4.89], [-0.45, 0.82, 4.91], [11.71, 3.16, 4.93], [10.36, 5.49, 4.92], [-4.5, 7.84, 4.9], [-3.13, 10.17, 4.92], [2.26, 0.81, 4.9], [0.9, 3.15, 4.92], [-0.45, 5.5, 4.9], [-1.79, 7.84, 4.91], [-0.46, 10.17, 4.92], [4.97, 0.8, 4.93], [3.62, 3.15, 4.92], [2.26, 5.51, 4.92], [0.91, 7.84, 4.92], [2.26, 10.17, 4.92], [7.65, 0.81, 4.93], [6.32, 3.15, 4.93], [4.97, 5.5, 4.91], [3.62, 7.85, 4.93], [3.6, 10.98, 7.06], [9.02, 1.62, 7.08], [7.68, 3.95, 7.08], [6.33, 6.3, 7.08], [4.96, 8.63, 7.06], [6.32, 10.98, 7.03], [11.73, 1.62, 7.06], [10.38, 3.95, 7.07], [9.03, 6.31, 7.05], [7.68, 8.62, 7.03], [-4.49, 10.98, 7.06], [0.93, 1.63, 7.06], [-0.42, 3.94, 7.08], [-1.79, 6.3, 7.08], [-3.16, 8.63, 7.06], [-1.78, 10.99, 7.07], [3.63, 1.63, 7.09], [2.28, 3.96, 7.04], [0.92, 6.3, 7.09], [-0.44, 8.64, 7.07], [0.9, 10.99, 7.08], [6.32, 1.63, 7.09], [4.97, 3.94, 7.09], [3.6, 6.29, 7.09], [2.24, 8.64, 7.08], [4.94, 10.22, 9.14], [10.38, 0.85, 9.17], [9.03, 3.18, 9.21], [7.73, 5.53, 9.18], [6.34, 7.9, 9.15], [7.66, 10.17, 9.09], [-0.4, 0.87, 9.14], [-1.73, 3.17, 9.2], [10.37, 5.54, 9.16], [-4.5, 7.87, 9.25], [-3.14, 10.19, 9.15], [2.26, 0.86, 9.15], [0.93, 3.16, 9.27], [-0.41, 5.5, 9.15], [-1.8, 7.91, 9.16], [-0.43, 10.21, 9.22], [4.98, 0.9, 9.23], [3.64, 3.19, 9.26], [2.23, 5.54, 9.24], [0.89, 7.86, 9.27], [2.24, 10.22, 9.2], [7.68, 0.86, 9.22], [6.34, 3.21, 9.24], [4.97, 5.51, 9.17], [3.59, 7.89, 9.18], [3.58, 11.03, 11.2], [9.08, 1.6, 11.28], [7.72, 4.06, 11.34], [6.36, 6.33, 11.13], [4.95, 8.68, 11.21], [6.35, 11.02, 11.1], [11.77, 1.52, 11.24], [10.52, 3.99, 11.2], [9.07, 6.25, 11.32], [7.61, 8.7, 11.32], [-4.52, 10.91, 11.1], [0.99, 1.56, 11.35], [-0.3, 3.96, 11.4], [-1.78, 6.32, 11.14], [-3.1, 8.68, 11.32], [-1.86, 11.07, 11.23], [3.58, 1.7, 11.42], [2.3, 3.98, 11.26], [0.93, 6.3, 11.54], [-0.51, 8.62, 11.34], [0.95, 11.06, 11.26], [6.44, 1.68, 11.3], [4.97, 4.0, 11.32], [3.67, 6.38, 11.2], [2.2, 8.75, 11.28], [5.1, 8.28, 13.7]]}, "run_times": ["search for forms and paths on the learned potential PET-MAD, 19 runs (95 to 319 atoms): 2 to 6,329 s each on 8 vCPUs (AMD EPYC, Intel Xeon).", "search for forms and paths on the learned potential PET-MAD, 2 runs (317 to 319 atoms): 8,801 to 18,753 s each on 16 vCPUs (AMD EPYC).", "force constants on the learned potential PET-MAD, from which DFT's optimiser starts, 26 runs (317 to 319 atoms): 139 to 537 s each on 8 vCPUs (AMD EPYC, Intel Xeon).", "r²SCAN relaxations of forms, paths and saddles in the DFT code, 29 runs (317 to 319 atoms): 29 to 390 s each on one H100.", "r²SCAN single point, with a search for lower electronic states, in the DFT code, 21 runs (95 to 319 atoms): 27 to 139 s each on one H100.", "PBEsol stresses of the perfect crystal, for its lattice, in the DFT code (2 atoms): 13 s on 16 vCPUs (AMD EPYC).", "PBEsol single point, with a search for lower electronic states, in the DFT code, 11 runs (95 to 319 atoms): 20 to 74 s each on one H100.", "RPBE stresses of the perfect crystal, for its lattice, in the DFT code (2 atoms): 13 s on 16 vCPUs (AMD EPYC).", "RPBE single point, with a search for lower electronic states, in the DFT code, 11 runs (95 to 319 atoms): 22 to 86 s each on one H100.", "r²SCAN single point, with a search for lower electronic states, in the DFT code (318 atoms): 100 s on one H200.", "PBEsol single point, with a search for lower electronic states, in the DFT code (318 atoms): 60 s on one H200.", "RPBE single point, with a search for lower electronic states, in the DFT code (318 atoms): 60 s on one H200.", "r²SCAN relaxations of forms, paths and saddles in the DFT code, 12 runs (95 to 96 atoms): 646 to 2,681 s each on 8 vCPUs (AMD EPYC 9755).", "r²SCAN single point, with a search for lower electronic states, in the DFT code (96 atoms): 584 s on 8 vCPUs (AMD EPYC).", "PBEsol single point, with a search for lower electronic states, in the DFT code (96 atoms): 355 s on 8 vCPUs (AMD EPYC).", "RPBE single point, with a search for lower electronic states, in the DFT code (96 atoms): 338 s on 8 vCPUs (AMD EPYC)."]}